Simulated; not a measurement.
{"formula": "Sc4Co3Ir", "space_group": "Pmmm", "property": "plasma frequency and Fermi velocity", "method": {"name": "r²SCAN", "program": "The DFT code and BoltzTraP2 26.3.1", "known_error": "In our tests on 28 metals, its plasma frequencies missed the measured ones by 13% in the median and were mostly too high, most of all in the magnets Fe and FeSn, at 1.7 and 2.6 times the measured."}, "notes": ["BoltzTraP2 interpolated the bands from 616 irreducible k-points. The sums over the Fermi surface are at 300 K, without spin–orbit coupling, averaged over magnetic domains. The plasma frequency is Drude's, unscreened. All electrons are taken to have one mean free path λ, which isn't calculated. Correlations that make electrons heavier are left out.", "These are the figures of the magnetic order that is given, and can change much with that order.", "The remaining notes are on the crystal's structure and ground state.", "r²SCAN puts the magnetic metals Cr, Fe and Co too low in energy beside many of their compounds, so one that has been made can seem unstable, most of all where that element is among its competing phases.", "r²SCAN can give a metal moments that are too large, or that the real one lacks, and can choose the wrong order."], "caution": "The crystal's structure or ground state is in some doubt; see the notes after the results.", "values": {"plasma_frequency_eV": 3.1, "rms_fermi_velocity_1e5_m_per_s": 4.81, "resistivity_times_mean_free_path_1e-16_ohm_m2": 26.7, "lowest_plasma_frequency_eV": 2.68, "highest_plasma_frequency_eV": 3.29, "resistivity_times_mean_free_path_along_best_axis_1e-16_ohm_m2": 24.5, "resistivity_times_mean_free_path_along_worst_axis_1e-16_ohm_m2": 32.4}, "structure": {"cell": {"a": 3.169, "b": 4.47, "c": 8.941}, "sites": [["Sc", "1a", 0, 0, 0], ["Sc", "1c", 0, 0, 0.5], ["Sc", "2r", 0, 0.5, 0.2462], ["Co", "1f", 0.5, 0.5, 0], ["Co", "2s", 0.5, 0, 0.2487], ["Ir", "1h", 0.5, 0.5, 0.5]], "relaxed_in": "r²SCAN", "starting_structure": "a calculated one from the Alexandria database"}, "ground_state": {"method": "r²SCAN", "program": "dft", "energy_above_hull_meV_per_atom": 12, "magnetic_order": "antiferromagnetic"}, "notes_on_the_results": {"notes": ["The plasma frequency is 3.29 eV along c, 3.29 along b and 2.68 along a, with a root mean square of 3.10. On their own k-mesh, these sums have 0.25 states per eV and atom at the Fermi level.", "The resistivity times λ is 24.5 × 10⁻¹⁶ Ω m² along b, 24.6 along c and 32.4 along a, with a harmonic mean of 26.7.", "The remaining notes are on the crystal's structure and ground state.", "In its magnetic order, a distortion strains the crystal by up to 1.0% and shifts atoms by up to 0.02 Å, which is averaged out in the structure that is given."]}, "run_times": {"this_property": ["r²SCAN single point with band energies, 6 runs (16 atoms, 400 k-points, spin-polarised): from 50 s (bands at 85 k-points) to 1.7 min (bands at 320 k-points) on 16 vCPUs (AMD EPYC), summing to 8.3 min.", "BoltzTraP2, band interpolation and Boltzmann transport, 3 runs (16 atoms, 20 bands): from 6 s (85 irreducible k-points) to 7 s (616 irreducible k-points) on 4 vCPUs (Intel Xeon), summing to 19 s.", "Together these used 2.2 vCPU-hours."]}}